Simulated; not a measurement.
{"formula": "Ag5In6", "space_group": "C2/m", "property": "orbital make-up of the electronic states", "method": {"name": "r²SCAN, with Löwdin's projections of the states", "program": "our DFT code", "known_error": "In our tests on 61 crystals, our DFT code and VASP agreed within 0.05 eV on a centre and 1 point on a share nine times in ten, but another choice of orbitals often changes a share by 10 to 60% of itself, and typically moves a centre by 0.1 eV, or by 0.3 for an early metal's d and 0.7 for a metal's p."}, "notes": ["Our DFT code projects the states on free atoms' orbitals, made orthogonal by Löwdin's method, and our own script averages over energy, so counts and shares are approximate.", "A shell's centre is the mean energy of the middle 80% of its filled states, over all its element's atoms, and its marks are the means around their 10% and 90% points. Its count includes its share of the bonds, so a formally empty shell has one too.", "Energies are from the Fermi level, and states are counted down to −12 eV, or −17 for In 5s and In 5p. A shell may have gaps between its marks, so its centre is a mean and needn't be a level. Weight in a distant band can pull a mark far out, and the centre too.", "Densities of states are of both spins, and are converged to about 5%, except beside narrow peaks and in dips. Those at the Fermi level are averaged over about 0.1 eV, so beside a steep edge they take in its tail.", "The rest of the states lies in shells that aren't named, such as most elements' outer s, or in no orbital, as between the atoms. Most metals' empty p shells aren't projected on, so their neighbours' counts and shares take in part of that weight.", "These states are calculated without spin–orbit coupling, which would split In 5p."], "values": {"filled_shells": {"Ag 4d": {"electrons_per_atom": 9.8, "centre_eV": -5.12, "lower_mark_eV": -6.1, "upper_mark_eV": -4.0}, "In 5s": {"electrons_per_atom": 1.3, "centre_eV": -5.24, "lower_mark_eV": -8.6, "upper_mark_eV": -1.2}, "In 5p": {"electrons_per_atom": 2.1, "centre_eV": -3.5, "lower_mark_eV": -7.5, "upper_mark_eV": -0.6}}, "states_at_the_fermi_level_per_eV_per_atom": 0.34, "mean_states_per_eV_per_atom_in_ranges_from_the_fermi_level": {"−1.5 to 0 eV": 0.34, "−0.3 to 0 eV": 0.32, "0 to 0.3 eV": 0.37, "0 to 1.5 eV": 0.35}, "shares_at_the_fermi_level_percent": {"In 5p": 58, "In 5s": 19, "Ag 4d": 7, "the rest": 16}, "states_at_the_fermi_level_per_eV_per_atom_of_its_element": {"Ag 4d": 0.05, "In 5s": 0.12, "In 5p": 0.36}}, "structure": {"cell": {"a": 9.098, "b": 10.698, "c": 5.12, "beta": 106.74}, "sites": [["Ag", "2a", 0, 0, 0], ["Ag", "4g", 0, 0.275, 0], ["Ag", "4h", 0, 0.1351, 0.5], ["In", "4i", 0.3021, 0, 0.8095], ["In", "8j", 0.2099, 0.3459, 0.6961]], "relaxed_in": "r²SCAN", "starting_structure": "a calculated one from the Alexandria database"}, "ground_state": {"method": "r²SCAN", "program": "our DFT code", "energy_above_hull_meV_per_atom": 71, "magnetic_order": "none"}, "notes_on_the_results": {"notes": ["Within 1.5 eV of the Fermi level the density of states, per eV and atom and averaged over about 0.1 eV, is highest (0.39) at −1.05 eV. Within 1.5 eV of the Fermi level it is lowest (0.31) at the lower end of that range."]}, "run_times": {"this_property": ["Our DFT code, r²SCAN single point with density of states (11 atoms, 252 k-points, 1,400-point k-mesh for the density of states): 1.7 min on 16 vCPUs (Intel Xeon)."]}}